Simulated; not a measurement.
{"material": "amorphous SiO₂/largely crystalline HfO₂ with an oxide layer of Pr", "family": "dipole layers between amorphous silica and largely crystalline hafnia", "design": {"dopant": "Pr", "codopant": null, "share": 50}, "added_cations_1e14_per_cm2": {"Pr": 7.26}, "method": "Learned potentials made this structure. NEP89 quenched the two films, and PET-MAD relaxed them, and then, with every mass set to 25 u, melted the middle of the stack at 5000 K, held it at 3200 K for 4.5 ps, cooled it to 1400 K in 9 ps and then to 100 K, and relaxed it. r²SCAN in our DFT code at 500 eV (PAW, Γ point, dipole correction) then relaxed it for up to 12 steps, towards 0.12 eV/Å. Atoms tagged 0 stayed where the potentials put them, and those tagged 2 moved as one body. The undoped stacks' and crystalline oxides' values were calculated beforehand in our DFT code, with the same PAW files. A threshold shift is the vacuum step of a blank, which is the same stack with a layer of HfO₂, less this stack's. The learned potential is poor for open 4f shells, so it melted La in place of Pr, and only the DFT relaxation tells the two apart. There Pr is trivalent, with its 4f electrons held in the core, so their levels are left out of the gap.", "check_against_measurements": "This method missed its check: for six elements, differences between mean shifts were 0.32 V off, where 0.25 was allowed and predicting no change gives 0.44. That supports a large change's direction, and not its size. The other quantities are unchecked. No measured shift was compared for Pr.", "limits": "There is no silicon channel, gate metal or fixed charge, and the layer was put at the interface by hand. The potentials have no explicit long-range electrostatics. PET-MAD's energies favour large dipoles more than r²SCAN's do, so it probably exaggerates differences between layers. The slab's free faces can set its gap. The melt's height is fixed by an assumed volume for each oxide, which the added thickness mostly repeats.", "note": "This is one small glass. Its step scatters from glass to glass by 0.6 to 1.2 V, depending on the layer, so only the mean of many is a prediction. A state's shares are as our DFT code divides it among the atoms, and another division would give other shares.", "caution": "Some of these results are doubtful; see the notes after them.", "zero_of_the_shifts": "The blank only adds HfO₂ to HfO₂, which should shift nothing, yet its vacuum step lies 0.26 ± 0.05 V from that of the stack with no layer, for an unknown cause. So the zero of these shifts is unsure by about that much, and those from the blank were mostly more negative than the measured ones.", "threshold_shift_of_all_cells_V": {"mean": -0.682, "standard_error": 0.071, "cells": 128, "mean_from_the_stack_with_no_layer": -0.417}, "r2SCAN": {"vacuum_step_hafnia_less_silica_eV": -0.779, "slab_gap_eV": 4.253, "highest_filled_state_shares": {"Si": 0.0, "O": 0.96, "Hf": 0.03, "Pr": 0.01}, "lowest_empty_state_shares": {"Si": 0.02, "O": 0.53, "Hf": 0.33, "Pr": 0.12}, "threshold_shift_V": -0.7, "largest_force_left_eV_per_angstrom": 0.119, "dopants": {"Pr": {"effective_coordination_number": 5.5, "oxygen_bond_angstrom": 2.418, "share_of_its_oxygens_on_Si": 0.47, "share_of_its_oxygens_on_Hf": 0.62}}, "Si_O_Si_bridges": 42, "oxygens_on_one_Si": 12, "O_O_bonds": 0}, "structure_from_the_learned_potentials": {"cell_angstrom": [10.5, 10.5, 30.0], "elements": "Si O Si O O O O O O Si O O Si O O O Si O O O Si O O O Si O O O O O Si O Si Si Si Si Si Si O O O O O Si Si O O O Si O O Si O Si Si O O Si O Si O O O O Si O O O O O Si O O Hf O O O O O O O O Hf Hf O Hf O O Hf O O O O O O O O O Hf Hf Hf Hf Hf Hf Hf O Hf O O O O O Hf Hf Hf Hf O O O Hf O O O Hf O O O Hf O O O O O Hf Hf O O O O Hf O Hf O O O O O O O Pr O Pr Pr Pr Pr O O O O Pr Pr O Pr O", "tags": "00101001100001000111111100000101000011100011011011010110011001000110111021122122111211212121211222121211122111121121221122221122221212211212122111111111111111111111", "positions_angstrom": [[4.132, 8.754, 6.149], [2.688, 8.373, 5.447], [6.828, 8.205, 11.196], [7.721, 10.191, 6.51], [5.116, 4.743, 12.925], [3.812, 10.216, 6.757], [1.936, 1.716, 6.268], [4.163, 2.824, 10.459], [5.669, 9.079, 10.46], [5.612, 3.394, 6.861], [0.353, 2.418, 8.357], [10.269, 0.332, 6.863], [8.254, 7.881, 8.684], [0.86, 4.373, 12.009], [8.756, 3.938, 8.12], [3.432, 5.638, 8.567], [9.342, 2.672, 8.951], [1.758, 2.121, 10.733], [2.567, 6.437, 12.624], [9.664, 2.935, 10.521], [4.105, 9.144, 10.859], [6.623, 2.602, 11.085], [6.144, 7.053, 12.074], [1.455, 6.275, 10.251], [0.407, 1.832, 6.819], [3.043, 1.366, 8.537], [9.001, 9.326, 8.667], [4.945, 4.82, 6.438], [0.233, 7.231, 5.769], [3.933, 8.752, 12.434], [9.237, 6.753, 6.207], [3.33, 8.061, 9.967], [8.638, 3.799, 6.493], [2.546, 6.866, 9.192], [3.883, 5.871, 7.012], [1.753, 7.31, 6.294], [1.191, 6.02, 11.84], [7.202, 10.165, 13.384], [3.547, 0.194, 10.827], [9.83, 2.774, 5.992], [2.514, 5.866, 6.117], [5.71, 3.415, 8.465], [5.308, 1.183, 19.969], [0.522, 2.87, 11.422], [7.04, 8.724, 6.291], [8.33, 0.864, 13.278], [7.552, 0.887, 16.522], [8.46, 1.379, 8.473], [5.664, 3.417, 10.099], [7.622, 9.197, 12.17], [4.424, 7.41, 7.037], [7.566, 9.775, 16.323], [5.634, 8.903, 5.487], [6.219, 5.439, 11.986], [9.731, 1.472, 13.893], [9.16, 6.843, 7.83], [8.917, 5.226, 5.779], [3.158, 1.636, 10.101], [7.874, 7.493, 10.185], [3.354, 1.25, 6.968], [6.888, 8.104, 7.813], [9.043, 9.235, 16.687], [7.098, 3.296, 6.196], [4.581, 2.198, 6.457], [8.854, 0.055, 7.623], [9.223, 2.827, 14.619], [1.701, 2.286, 16.951], [1.863, 7.658, 7.914], [5.854, 5.008, 10.458], [7.626, 4.904, 12.608], [3.266, 7.647, 13.473], [8.114, 7.74, 5.544], [9.192, 1.51, 24.498], [6.847, 1.546, 18.482], [8.356, 5.052, 20.907], [6.383, 1.508, 24.549], [9.193, 5.013, 24.496], [5.21, 8.67, 20.395], [1.453, 3.259, 22.737], [3.948, 8.509, 24.5], [0.103, 6.842, 18.9], [7.819, 6.782, 18.826], [4.48, 4.789, 14.916], [10.487, 10.257, 24.125], [7.995, 1.473, 20.935], [1.571, 3.142, 20.402], [3.943, 1.515, 24.494], [5.01, 5.133, 20.161], [7.82, 1.51, 23.026], [1.509, 8.491, 17.033], [3.984, 6.758, 22.54], [6.288, 4.666, 15.565], [9.199, 8.511, 24.499], [3.726, 0.176, 15.967], [5.214, 7.145, 18.446], [3.94, 5.013, 24.5], [6.382, 5.008, 24.55], [3.978, 3.266, 22.54], [4.708, 3.176, 20.47], [5.237, 6.759, 24.125], [9.202, 6.867, 20.35], [2.572, 5.011, 23.024], [8.891, 3.195, 20.263], [6.77, 8.442, 19.083], [4.034, 6.884, 20.229], [6.703, 3.26, 22.736], [10.49, 6.76, 24.121], [3.195, 3.086, 19.094], [7.834, 10.263, 19.021], [8.629, 2.54, 18.333], [10.41, 8.592, 20.696], [9.229, 3.258, 22.542], [3.437, 1.526, 17.468], [1.244, 8.506, 19.132], [7.82, 5.01, 23.025], [3.944, 10.286, 20.456], [9.232, 10.258, 22.541], [1.134, 5.01, 24.547], [3.198, 10.287, 18.588], [9.407, 10.404, 20.42], [1.133, 1.508, 24.553], [6.389, 8.511, 24.551], [6.706, 10.259, 22.733], [5.232, 3.26, 24.123], [2.503, 4.863, 20.965], [5.284, 2.323, 17.451], [6.708, 6.761, 22.739], [5.24, 10.258, 24.124], [1.456, 10.26, 22.737], [3.983, 10.256, 22.542], [7.936, 8.456, 20.862], [9.233, 6.761, 22.539], [0.236, 10.285, 18.853], [2.575, 8.511, 23.026], [2.569, 1.51, 23.026], [2.822, 1.52, 20.994], [10.484, 1.791, 20.57], [1.459, 6.761, 22.731], [7.379, 9.322, 14.743], [10.483, 3.258, 24.126], [2.713, 6.994, 18.77], [7.825, 8.51, 23.027], [1.14, 8.508, 24.548], [2.663, 8.586, 20.815], [0.257, 1.923, 12.707], [5.78, 0.428, 13.346], [2.349, 8.663, 14.339], [6.315, 9.112, 17.144], [3.624, 5.22, 16.661], [0.146, 8.338, 15.263], [10.492, 6.705, 12.644], [9.464, 5.067, 13.998], [1.395, 5.27, 17.59], [3.425, 0.688, 13.893], [3.816, 8.305, 16.711], [6.618, 3.318, 19.597], [4.188, 2.788, 14.439], [0.151, 4.093, 19.404], [0.112, 5.97, 15.715], [6.145, 5.06, 17.946], [10.135, 1.159, 17.105], [0.015, 0.405, 14.793], [6.564, 2.762, 13.422], [4.239, 6.931, 14.548]]}, "structure_after_r2SCAN": {"cell_angstrom": [10.5, 10.5, 30.0], "elements": "Si O Si O O O O O O Si O O Si O O O Si O O O Si O O O Si O O O O O Si O Si Si Si Si Si Si O O O O O Si Si O O O Si O O Si O Si Si O O Si O Si O O O O Si O O O O O Si O O Hf O O O O O O O O Hf Hf O Hf O O Hf O O O O O O O O O Hf Hf Hf Hf Hf Hf Hf O Hf O O O O O Hf Hf Hf Hf O O O Hf O O O Hf O O O Hf O O O O O Hf Hf O O O O Hf O Hf O O O O O O O Pr O Pr Pr Pr Pr O O O O Pr Pr O Pr O", "tags": "00101001100001000111111100000101000011100011011011010110011001000110111021122122111211212121211222121211122111121121221122221122221212211212122111111111111111111111", "positions_angstrom": [[4.132, 8.754, 6.149], [2.688, 8.373, 5.447], [6.862, 8.104, 11.197], [7.721, 10.191, 6.51], [5.107, 4.641, 12.919], [3.812, 10.216, 6.757], [1.936, 1.716, 6.268], [4.068, 2.867, 10.417], [5.679, 8.924, 10.444], [5.612, 3.394, 6.861], [0.353, 2.418, 8.357], [10.269, 0.332, 6.863], [8.254, 7.881, 8.684], [0.991, 4.285, 11.89], [8.756, 3.938, 8.12], [3.432, 5.638, 8.567], [9.342, 2.672, 8.951], [1.714, 1.895, 10.805], [2.676, 6.316, 12.505], [9.671, 2.926, 10.508], [4.134, 9.1, 10.858], [6.508, 2.476, 11.08], [6.273, 6.943, 12.131], [1.418, 6.284, 10.214], [0.407, 1.832, 6.819], [3.043, 1.366, 8.537], [9.001, 9.326, 8.667], [4.945, 4.82, 6.438], [0.233, 7.231, 5.769], [3.937, 8.7, 12.429], [9.237, 6.753, 6.207], [3.302, 8.064, 9.966], [8.638, 3.799, 6.493], [2.546, 6.866, 9.192], [3.883, 5.871, 7.012], [1.753, 7.31, 6.294], [1.256, 5.945, 11.797], [7.151, 10.066, 13.332], [3.637, 0.158, 10.789], [9.83, 2.774, 5.992], [2.514, 5.866, 6.117], [5.71, 3.415, 8.465], [5.098, 0.714, 19.71], [0.531, 2.792, 11.393], [7.04, 8.724, 6.291], [8.225, 0.827, 13.309], [7.394, 0.509, 16.442], [8.46, 1.379, 8.473], [5.622, 3.375, 10.106], [7.64, 9.192, 12.072], [4.424, 7.41, 7.037], [7.478, 9.406, 16.199], [5.634, 8.903, 5.487], [6.278, 5.325, 12.051], [9.681, 1.3, 13.92], [9.16, 6.843, 7.83], [8.917, 5.226, 5.779], [3.16, 1.587, 10.114], [7.909, 7.425, 10.168], [3.354, 1.25, 6.968], [6.888, 8.104, 7.813], [9.016, 8.99, 16.475], [7.098, 3.296, 6.196], [4.581, 2.198, 6.457], [8.854, 0.055, 7.623], [9.309, 2.492, 14.944], [1.699, 1.609, 16.742], [1.863, 7.658, 7.914], [5.929, 4.941, 10.503], [7.628, 4.694, 12.714], [3.318, 7.512, 13.418], [8.114, 7.74, 5.544], [9.109, 1.106, 24.424], [6.722, 1.144, 18.36], [8.256, 4.652, 20.81], [6.3, 1.104, 24.474], [9.11, 4.609, 24.421], [5.1, 8.249, 20.29], [1.37, 2.855, 22.662], [3.865, 8.105, 24.425], [-0.017, 6.506, 18.89], [7.763, 6.398, 18.747], [4.289, 4.611, 14.826], [10.404, 9.853, 24.05], [7.892, 1.062, 20.86], [1.458, 2.766, 20.297], [3.86, 1.111, 24.42], [4.889, 4.68, 20.031], [7.737, 1.106, 22.951], [1.338, 7.898, 16.939], [3.901, 6.354, 22.465], [5.987, 4.366, 15.666], [9.116, 8.107, 24.424], [3.838, -0.302, 16.032], [5.129, 6.681, 18.366], [3.857, 4.609, 24.425], [6.299, 4.604, 24.475], [3.895, 2.862, 22.465], [4.56, 2.743, 20.357], [5.154, 6.355, 24.05], [9.11, 6.499, 20.313], [2.488, 4.607, 22.949], [8.792, 2.786, 20.178], [6.662, 8.036, 18.984], [3.919, 6.438, 20.147], [6.62, 2.856, 22.661], [10.407, 6.356, 24.046], [3.035, 2.67, 18.975], [7.697, 9.855, 18.925], [8.508, 2.161, 18.244], [10.33, 8.246, 20.638], [9.146, 2.854, 22.467], [3.363, 0.999, 17.521], [1.157, 8.185, 19.056], [7.737, 4.606, 22.95], [3.816, 9.827, 20.402], [9.149, 9.854, 22.466], [1.05, 4.606, 24.472], [2.94, 9.715, 18.582], [9.286, 10.01, 20.324], [1.05, 1.104, 24.478], [6.306, 8.107, 24.476], [6.623, 9.855, 22.658], [5.149, 2.856, 24.048], [2.428, 4.461, 20.882], [5.156, 1.946, 17.374], [6.625, 6.357, 22.664], [5.157, 9.854, 24.049], [1.373, 9.856, 22.662], [3.9, 9.852, 22.467], [7.834, 8.065, 20.777], [9.15, 6.357, 22.464], [0.078, 9.904, 18.738], [2.492, 8.107, 22.95], [2.486, 1.106, 22.951], [2.758, 1.134, 20.911], [10.388, 1.397, 20.487], [1.376, 6.357, 22.656], [7.29, 9.086, 14.594], [10.4, 2.854, 24.051], [2.595, 6.592, 18.727], [7.741, 8.106, 22.952], [1.056, 8.104, 24.473], [2.561, 8.155, 20.781], [0.042, 2.109, 12.769], [5.71, 0.289, 13.311], [2.294, 8.42, 14.275], [6.311, 8.614, 17.015], [3.087, 5.253, 16.253], [0.078, 7.984, 15.059], [10.583, 6.546, 12.701], [9.642, 4.584, 13.794], [1.095, 5.116, 17.453], [3.39, 0.37, 14.023], [3.685, 7.755, 16.671], [6.502, 2.86, 19.569], [4.058, 2.611, 14.28], [0.048, 3.697, 19.283], [-0.221, 5.688, 15.586], [6.272, 4.675, 18.003], [9.995, 0.775, 16.956], [0.016, 0.099, 14.552], [6.356, 2.603, 13.445], [4.333, 6.813, 14.449]]}, "notes_on_the_results": {"known_limit": "Where our DFT code holds a lanthanide's 4f shell in the core, it uses pslibrary's PAW files with an added f projector. That projector was set by agreement with VASP, so a repeat in VASP isn't wholly independent. "}, "run_times": ["melt and quench of 2 cells with the learned potential PET-MAD, 64 runs (164 atoms): 1,977 to 4,476 s each on 4 vCPUs (AMD EPYC, Intel Xeon).", "r²SCAN relaxation in our DFT code, 128 runs (164 atoms): 141 to 1,120 s each on 16 vCPUs (AMD EPYC, Intel Xeon).", "HSE06 single point in our DFT code, 4 runs (164 atoms): 504 to 854 s each on 16 vCPUs (AMD EPYC, Intel Xeon)."]}